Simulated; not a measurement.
{"formula": "Rb2Ag3PaBr12", "space_group": "R-3m", "property": "relaxed structure and formation energy", "method": {"name": "r²SCAN+rVV10", "program": "dft", "known_error": "On compounds of Pa to Cm in our tests, with or without rVV10, it missed over 50 measured formation enthalpies by 0.07 to 0.08 eV per atom and 147 volumes by 2.2% on average. Its competing phases and elements may have used any of our builds. Put on one zero, their energies agreed within 0.13 meV per atom in nine of ten, but about one magnetic run in fifty ended in another state."}, "notes": ["A learned potential took the relaxation's first steps, and DFT finished it. No distortion of lower symmetry was looked for, except any that an order of spins or orbitals brings, so the crystal may be unstable against one.", "The values with spin–orbit coupling rest on a further run, with no atom moved. All the others leave it out. With Pa to Cm we haven't tested the coupling's effect on the formation energy against measurement, and it can differ much between functionals and between programs.", "The hull is built from a list of measured and predicted phases of these elements, in the same method. Most of those were relaxed by a learned potential and then loosely by DFT, which in a few left the potential's cell as it was.", "In our tests the cohesive energies of 22 transition metals missed by 0.4 eV per atom on average, and a compound carries its elements' errors in proportion.", "In our tests the cohesive energies of Th to Cm missed by up to 1 eV per atom.", "A label such as Br1 counts that element's sites, in the structure's order.", "Our list of phases has no other structure of this formula, so none was compared.", "Few compounds of Pa have been made, so a missing competing phase is likelier than usual.", "Protactinium has no stable isotope, so this crystal is radioactive."], "caution": "Some of these results are doubtful; see the notes after them.", "structure": {"cell": {"a": 9.48, "c": 27.955}, "sites": [["Rb", "6c", 0, 0, 0.4261], ["Ag", "9d", 0.5, 0, 0.5], ["Pa", "3a", 0, 0, 0], ["Br", "18h", 0.136, 0.864, 0.945], ["Br", "18h", 0.1362, 0.8638, 0.1893]], "relaxed_in": "r²SCAN+rVV10", "before_relaxation": {"source": "a calculated one from the Alexandria database", "space_group": "R-3m", "cell": {"a": 9.481, "c": 30.395}, "sites": [["Rb", "6c", 0, 0, 0.4257], ["Ag", "9d", 0.5, 0, 0.5], ["Pa", "3a", 0, 0, 0], ["Br", "18h", 0.1362, 0.8638, 0.9488], ["Br", "18h", 0.1367, 0.8633, 0.1911]]}}, "values": {"formation_energy_eV_per_atom": -1.066, "energy_above_hull_meV_per_atom": 94, "cohesive_energy_eV_per_atom": 3.06, "band_gap_eV": 0.0, "states_at_fermi_level_per_eV_per_atom": 0.06, "unenhanced_sommerfeld_coefficient_mJ_per_K2_per_mol_of_atoms": 0.14, "density_g_per_cm3": 3.86, "volume_Å3_per_atom": 40.29, "magnetic_order": "none", "formation_energy_with_spin_orbit_eV_per_atom": -1.068, "band_gap_with_spin_orbit_eV": 0.0, "states_at_fermi_level_with_spin_orbit_per_eV_per_atom": 0.06, "dimensions_of_bonding": 3, "is_polar": false, "nearest_neighbours_Å": {"Ag–Br": 2.6, "Pa–Br": 2.71, "Rb–Br": 3.54}, "neighbours": {"Rb": "6 Br (3 at 3.54 and 3 at 4.21 Å) and 1 Rb at 4.13 Å [6 more Br at 4.88 Å]", "Ag": "6 Br (4 at 2.60 and 2 at 3.16 Å) [AgBr₆ octahedron, uneven bonds, angles 82 to 98°]", "Pa": "6 Br at 2.71 Å [PaBr₆ octahedron]", "Br1": "1 Pa at 2.71 Å and 1 Ag at 3.16 Å", "Br2": "2 Ag at 2.60 Å (131° apart) and 2 Rb at 3.54 and 4.21 Å"}, "lowest_mixture_of_other_formulas": [{"formula": "RbPaBr6", "space_group": "C2/m", "share_of_atoms": 0.444, "formation_energy_eV_per_atom": -1.726, "structure_is_from": "Alexandria"}, {"formula": "RbAgBr3", "space_group": "P4mm", "share_of_atoms": 0.278, "formation_energy_eV_per_atom": -1.043, "structure_is_from": "the Materials Project"}, {"formula": "Ag3Br4", "space_group": "C2/m", "share_of_atoms": 0.259, "formation_energy_eV_per_atom": -0.397, "structure_is_by_analogy": true}, {"formula": "Br2", "share_of_atoms": 0.018}], "energy_above_that_mixture_meV_per_atom": 94}, "notes_on_the_results": {"notes": ["The states at the Fermi level are averaged over about 0.1 eV. Its bands overlap so little that this average may be what gives it most of them, so they and the Sommerfeld coefficient are only rough.", "Through its 6 Br, Ag shares corners with 4 Ag (Ag–Br–Ag 131°) and 2 Pa. Through its 6 Br, Pa shares corners with 6 Ag. That count leaves out Rb.", "The crystal's strongest bonds, judged by their lengths, formed layers before its relaxation, and now form a three-dimensional network. A bond that joins them, Ag–Br, has shortened from 3.55 to 3.16 Å.", "The formation energy is relative to bcc Rb, fcc Ag, tetragonal Pa and solid Br₂.", "No lower state came from starting with parallel or opposed spins.", "Any gap is under 0.05 eV, as the valence and conduction bands touch or nearly do. They are at most 0.01 eV apart.", "With spin–orbit coupling any gap is at most 0.01 eV.", "Its bands, in r²SCAN+rVV10, touch or overlap only slightly, and that functional can close a real gap."]}, "run_times": {"relaxation_and_ground_state": ["The learned potential PET-MAD, first guess at the structure, which DFT may not use (18 atoms): 19 s on 4 vCPUs (AMD EPYC).", "r²SCAN+rVV10 single point, 2 runs (18 atoms): 20 s (25 k-points, light settings) and 40 s (16 k-points, spin-polarised) on 4 vCPUs (Intel Xeon).", "r²SCAN+rVV10 single point, 3 runs (18 atoms): from 13 s to 18 s (both of those: 25 k-points, spin-polarised, light settings) on 16 vCPUs (Intel Xeon), summing to 45 s.", "r²SCAN+rVV10 relaxation, 2 runs (18 atoms): 19 s (25 k-points, 6 steps) and 20 s (4×4×4 k-mesh, 2 steps) on 16 vCPUs (Intel Xeon).", "r²SCAN+rVV10 single point with band energies, 3 runs (18 atoms, 50 k-points): from 18 s (bands at 23 k-points) to 34 s (bands at 39 k-points) on 16 vCPUs (Intel Xeon), summing to 70 s.", "r²SCAN+rVV10 single point with density of states (18 atoms, 3×3×3 k-mesh, 6×6×6 k-mesh for the density of states): 30 s on 16 vCPUs (Intel Xeon).", "r²SCAN+rVV10+SOC single point with density of states (18 atoms, 3×3×3 k-mesh, 6×6×6 k-mesh for the density of states): 2.1 min on 16 vCPUs (AMD EPYC).", "r²SCAN+rVV10+SOC single point with band energies (18 atoms, 3×3×3 k-mesh, bands at 7 k-points): 13 s on 16 vCPUs (AMD EPYC).", "Together these used 92 vCPU-minutes."]}}